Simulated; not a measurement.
{"title": "The residual resistivity of CuAl (space group C2/m) with a long-range order of 0.76", "composition, at.%": {"Al": 50.0, "Cu": 50.0}, "the perfect crystal": "CuAl (space group C2/m), C2/m (12)", "series": ["The residual resistivity of CuAl (space group C2/m) as it loses its order", "The residual resistivity of aluminides with a long-range order of about 0.75"], "method": "The Kubo–Greenwood formula, summed by our own script on the levels and velocities of plane-wave PAW DFT in VASP 6.6.1, in r²SCAN, PBEsol and LDA, all on structures that PBEsol relaxed at 400 eV on 2×2×2 k-points. Each method has one self-consistent run on each cell, on 8 other inequivalent k-points, at 400 eV, with a Gaussian smearing of 0.1 eV and the PBE PAW datasets Al and Cu. The runs have no spin, and no moments were tried. A periodic cell conducts perfectly by itself, so each one's conductivity, as a mean over directions, was summed with an added scattering rate η of 0.1 to 0.5 eV (a Lorentzian's half width), and fitted to 1/(ρ + aη) + cη. The result is the cells' mean ρ, and the extrapolation is our own. The atoms are at rest, so it leaves out phonons, as well as grain boundaries, surfaces, spin–orbit coupling and localisation beyond the cell.", "structures found by": "Three supercells of different shapes each had 100 Al and 100 Cu sites. In each, 12 random atoms of each element swapped places. The long-range order is 1 less the shares of each element's sites that hold the other, so that 0 is random. Each cell was shaken and relaxed on the learned potential PET-MAD, and PBEsol then relaxed its atoms and its cell. The disorder is frozen in, and wasn't annealed. We didn't calculate whether the crystal would hold so much, or would hold it in this form, so a real film may instead have other defects, clusters or a second phase.", "our tests": "We compared about 680 of our results with about 3 defects for each 100 sites, in PBEsol, with the dilute limit by another method and program, which they needn't match exactly. In hosts with ample carriers, about 530 defects with no spin gave a median of 0.99 times that limit, with four fifths between 0.78 and 1.22 times, and all between 0.3 and 2.5. Another 70 weak scatterers, whose limit is under 5 µΩ·cm, gave 0.8 to 2.3 times, and 34 that were run with spin 0.2 to 1.9. In semimetals and other hosts with few carriers, 46 gave 0.1 to 3.3 times. That leaves out the cases that we call unresolved and ten whose guests lay in another place, and no larger amount was compared. The functionals share these errors, so their spread is no bound on them.", "lab check": "This method narrowly passed its lab check on crystals. r²SCAN (or PBEsol, for three with moments) was off by a factor of 1.32 on average, where our limit for passing is 1.35, against the measured residual resistivities of 21 crystals with 2 to 26% of vacancies or solutes. It gave 0.6 to 1.3 times the measured value, but 3.5 times for one nitride whose perfect crystal is unstable. It put in the right order all ten pairs that differ only in amount, and whose measured values differ by over 20%. None had interstitials or exchanged atoms, and none was of NiAl, TiN, Ru, Mo, Rh or Ir.", "results": {"r²SCAN": {"the residual resistivity, in µΩ·cm": 25.7, "the same from each cell alone, µΩ·cm": [25.9, 26.4, 24.7], "the same from η of 0.2 to 0.6 eV, µΩ·cm": 28.9, "the same for the perfect crystal, which should give zero, µΩ·cm": 1.0, "states at the Fermi level, per eV and atom": 0.21, "the perfect crystal's states there": 0.17, "energy over the perfect crystal, eV per atom": 0.074}, "PBEsol": {"the residual resistivity, in µΩ·cm": 24.3, "the same from each cell alone, µΩ·cm": [24.2, 24.6, 24.0], "the same from η of 0.2 to 0.6 eV, µΩ·cm": 27.4, "the same for the perfect crystal, which should give zero, µΩ·cm": 1.1, "states at the Fermi level, per eV and atom": 0.22, "the perfect crystal's states there": 0.19, "energy over the perfect crystal, eV per atom": 0.073}, "LDA": {"the residual resistivity, in µΩ·cm": 24.0, "the same from each cell alone, µΩ·cm": [23.9, 24.3, 23.8], "the same from η of 0.2 to 0.6 eV, µΩ·cm": 27.1, "the same for the perfect crystal, which should give zero, µΩ·cm": 1.1, "states at the Fermi level, per eV and atom": 0.22, "the perfect crystal's states there": 0.19, "energy over the perfect crystal, eV per atom": 0.077}}, "the methods' range, as % of their mean": 7, "each element's rough share of the states at the Fermi level within the atoms' spheres, in r²SCAN, %": {"Al": 27, "Cu": 73}, "the relaxed cells, in PBEsol": {"density, g/cm³": 5.45, "the perfect crystal's density, g/cm³": 5.52, "swelling over the perfect crystal with as many sites, % by volume (unsure by 0.5 points or more)": 1.3, "the largest principal strain of any cell against the perfect crystal, at equal volumes, % (unsure by up to 2 points)": 0.9, "rms move of the atoms from their sites, Å": 0.15, "shortest and typical distance from an atom of the first element to the nearest of the second, Å": {"Al–Al": [2.49, 2.73], "Al–Cu": [2.3, 2.44], "Cu–Cu": [2.36, 2.52]}}, "the first cell": {"vectors, Å": [[-1.839, 6.138, 11.272], [3.922, 12.286, -5.637], [-14.062, 2.043, -5.656]], "atoms, Å": [["Al", -7.84, 16.32, 2.87], ["Al", -10.21, 10.32, -8.62], ["Al", -9.43, 10.24, -5.73], ["Al", -4.6, 16.43, -0.12], ["Al", -9.84, 16.33, 1.35], ["Al", -2.18, 16.4, 1.28], ["Al", -3.97, 12.29, -2.87], ["Al", -7.98, 12.27, -3.03], ["Al", -0.13, 12.25, -2.79], ["Al", -7.34, 12.29, -0.07], ["Al", -0.74, 12.27, -5.61], ["Al", -7.91, 12.34, 2.75], ["Al", -11.99, 12.14, 2.52], ["Al", -3.98, 12.21, 3.09], ["Al", -9.55, 6.14, -5.67], ["Al", -1.97, 14.31, 2.91], ["Al", -5.9, 14.38, 2.72], ["Al", 1.94, 14.36, 2.93], ["Al", -3.52, 8.19, -5.61], ["Al", 1.48, 14.45, 0.0], ["Al", -3.86, 14.16, 1.15], ["Al", -4.12, 8.1, -2.75], ["Al", -7.86, 8.06, -2.86], ["Al", -0.04, 8.24, -2.72], ["Al", -2.47, 14.34, 5.69], ["Al", -7.74, 8.17, 2.55], ["Al", -12.0, 8.35, 2.46], ["Al", -4.1, 8.04, 3.17], ["Al", -11.37, 8.18, 5.51], ["Al", -4.76, 8.19, 0.02], ["Al", -2.22, 8.11, 1.42], ["Al", -2.02, 10.19, -3.1], ["Al", -8.08, 12.36, -8.21], ["Al", -1.68, 10.24, -0.07], ["Al", -10.5, 18.49, 0.0], ["Al", -1.96, 10.31, 2.87], ["Al", -5.87, 10.26, 2.52], ["Al", -12.06, 12.32, -2.55], ["Al", -5.29, 10.25, 5.76], ["Al", 1.59, 10.21, -0.06], ["Al", -7.72, 10.29, 4.42], ["Al", -4.22, 4.18, -2.68], ["Al", -7.93, 4.27, -3.01], ["Al", -1.87, 10.1, 8.67], ["Al", -7.44, 4.08, -0.07], ["Al", -2.45, 10.25, 5.71], ["Al", -10.0, 14.26, -2.93], ["Al", 0.08, 12.27, 2.77], ["Al", -6.05, 14.33, -2.61], ["Al", 0.63, 12.27, 5.65], ["Al", -6.62, 14.42, -5.56], ["Al", -0.02, 12.24, 0.05], ["Al", 0.11, 12.27, 8.46], ["Al", -2.01, 6.09, -3.02], ["Al", -9.99, 14.21, 3.11], ["Al", -1.49, 6.0, -0.04], ["Al", -10.6, 14.19, -0.05], ["Al", -7.98, 4.11, 2.78], ["Al", -7.94, 16.42, -3.19], ["Al", -7.33, 16.37, -0.05], ["Al", -4.54, 4.1, 0.18], ["Al", -9.79, 16.36, -1.38], ["Al", -5.87, 5.91, 2.52], ["Al", -5.33, 6.24, 5.46], ["Al", -12.61, 8.02, -5.64], ["Al", -2.1, 18.44, 2.94], ["Al", -5.73, 18.25, 2.58], ["Al", -2.45, 6.17, 5.62], ["Al", -5.69, 12.29, -6.76], ["Al", -9.86, 10.16, -2.8], ["Al", 0.19, 8.07, 2.98], ["Al", -6.05, 10.26, -2.56], ["Al", -6.64, 10.18, -5.51], ["Al", -0.04, 8.17, 0.01], ["Al", -11.86, 10.15, -4.28], ["Al", -3.79, 8.07, 8.25], ["Al", -9.99, 10.22, 2.96], ["Al", -1.58, 2.13, -0.03], ["Al", -10.63, 10.22, -0.01], ["Al", -2.03, 2.19, 2.8], ["Al", -1.94, 14.49, -3.11], ["Al", -12.09, 4.11, -2.67], ["Al", -1.37, 14.39, -0.27], ["Al", -12.49, 4.15, -5.75], ["Al", -10.12, 6.22, -2.76], ["Al", 0.08, 4.35, 2.6], ["Al", -13.44, 6.15, -0.08], ["Al", -6.73, 6.19, -5.26], ["Al", -14.02, 6.28, 2.75], ["Al", 0.21, 16.54, 2.7], ["Al", -9.99, 6.24, 2.99], ["Al", 0.57, 16.33, 5.75], ["Al", -10.54, 6.17, 0.02], ["Al", -9.9, 2.05, -2.92], ["Al", -9.99, 14.31, -8.79], ["Al", -6.12, 2.07, -2.61], ["Al", -9.42, 14.34, -5.67], ["Al", -8.51, 8.12, 5.71], ["Al", -1.86, 6.2, 10.99], ["Al", 2.22, 12.28, -1.41], ["Cu", -3.98, 16.23, 2.92], ["Cu", -11.91, 16.37, -0.02], ["Cu", -4.19, 10.24, -6.91], ["Cu", -11.93, 10.17, -6.89], ["Cu", -8.01, 12.3, -5.66], ["Cu", -5.92, 12.31, -4.27], ["Cu", -2.11, 12.3, -1.36], ["Cu", -9.78, 12.24, -1.32], ["Cu", 1.83, 12.31, -4.32], ["Cu", -4.56, 12.24, -0.26], ["Cu", -12.01, 12.25, 0.0], ["Cu", -9.83, 12.27, 1.33], ["Cu", -6.1, 12.26, 4.32], ["Cu", -11.84, 6.14, -7.01], ["Cu", -2.14, 12.34, 1.31], ["Cu", -5.98, 14.33, -0.01], ["Cu", -0.05, 14.34, 4.32], ["Cu", -7.74, 14.26, 4.42], ["Cu", -10.25, 16.37, -4.36], ["Cu", -7.44, 8.18, -0.03], ["Cu", -8.1, 8.18, -5.57], ["Cu", -5.89, 8.24, -4.28], ["Cu", -2.11, 8.15, -1.37], ["Cu", -9.77, 8.2, -1.26], ["Cu", -0.09, 14.28, 6.91], ["Cu", -12.0, 8.17, -0.07], ["Cu", -9.82, 8.22, 1.32], ["Cu", -6.18, 8.31, 4.35], ["Cu", -13.67, 8.2, 4.29], ["Cu", 1.94, 10.2, -2.79], ["Cu", -2.06, 10.2, -5.67], ["Cu", 0.1, 10.25, -4.34], ["Cu", -10.19, 12.32, -6.99], ["Cu", -3.81, 10.17, -1.36], ["Cu", -8.16, 18.37, 1.29], ["Cu", -5.98, 10.25, 0.0], ["Cu", -3.8, 10.24, 1.31], ["Cu", -0.11, 10.23, 4.36], ["Cu", -10.26, 12.22, -4.35], ["Cu", -9.9, 10.23, 5.6], ["Cu", -7.75, 10.16, 6.94], ["Cu", -2.17, 4.07, -1.41], ["Cu", -9.81, 4.08, -1.38], ["Cu", -0.14, 10.24, 6.94], ["Cu", -11.95, 14.33, -4.34], ["Cu", -8.18, 14.37, -1.37], ["Cu", -1.74, 12.3, 4.43], ["Cu", -4.26, 14.34, -4.34], ["Cu", -3.92, 12.3, 5.67], ["Cu", -1.76, 12.29, 7.0], ["Cu", -10.25, 8.2, -6.96], ["Cu", -3.77, 6.15, -1.23], ["Cu", -8.21, 14.37, 1.25], ["Cu", -4.0, 4.07, 2.99], ["Cu", -12.0, 4.13, -0.09], ["Cu", -9.79, 4.13, 1.26], ["Cu", -2.2, 16.43, -1.33], ["Cu", -2.2, 4.13, 1.34], ["Cu", -2.0, 6.13, 2.88], ["Cu", -12.07, 8.16, -2.66], ["Cu", -6.0, 6.09, -0.04], ["Cu", -3.81, 6.21, 1.31], ["Cu", -0.13, 6.14, 4.39], ["Cu", -7.71, 6.21, 4.23], ["Cu", -10.25, 8.19, -4.33], ["Cu", -1.97, 6.18, 8.48], ["Cu", -3.45, 12.27, -5.49], ["Cu", -9.94, 6.15, 5.58], ["Cu", -7.67, 6.1, 6.86], ["Cu", -0.13, 18.43, 4.34], ["Cu", -14.19, 8.2, 1.24], ["Cu", -13.44, 10.23, 0.05], ["Cu", -8.12, 10.24, -1.28], ["Cu", -1.81, 8.23, 4.33], ["Cu", -4.27, 10.22, -4.3], ["Cu", -13.98, 10.22, 2.8], ["Cu", -3.94, 8.23, 5.7], ["Cu", -1.72, 8.2, 6.89], ["Cu", -12.05, 10.24, 4.28], ["Cu", -3.84, 2.08, -1.34], ["Cu", -8.18, 10.27, 1.26], ["Cu", -6.0, 2.06, -0.03], ["Cu", -3.81, 1.98, 1.25], ["Cu", -10.25, 16.34, -7.02], ["Cu", -3.78, 14.35, -1.39], ["Cu", -10.22, 4.1, -4.33], ["Cu", -6.06, 6.15, -2.63], ["Cu", -0.01, 4.02, 0.0], ["Cu", -11.9, 6.08, -4.33], ["Cu", -8.2, 6.12, -1.3], ["Cu", -1.71, 4.12, 4.32], ["Cu", -4.29, 6.14, -4.34], ["Cu", -3.95, 4.16, 5.66], ["Cu", -1.76, 4.11, 6.9], ["Cu", -8.19, 18.37, -1.4], ["Cu", -1.7, 16.37, 4.32], ["Cu", -8.18, 6.12, 1.26], ["Cu", -11.85, 2.07, -4.35], ["Cu", -4.23, 14.29, -6.95], ["Cu", -6.1, 8.18, 7.0]]}, "run_times": ["relaxations with the learned potential PET-MAD, and not DFT, 4 runs (200 atoms): 27 to 34 s each on 4 vCPUs (Intel Xeon).", "PBEsol relaxation, in VASP, 4 runs (200 atoms): 1,139 to 2,973 s each on 32 vCPUs (AMD EPYC, Intel Xeon).", "r²SCAN single point with optical matrix elements, in VASP, 6 runs (200 atoms): 2,414 to 4,024 s each on 32 vCPUs (AMD EPYC, Intel Xeon).", "PBEsol single point with optical matrix elements, in VASP, 6 runs (200 atoms): 1,170 to 2,348 s each on 32 vCPUs (AMD EPYC, Intel Xeon).", "LDA single point with optical matrix elements, in VASP, 6 runs (200 atoms): 1,437 to 2,407 s each on 32 vCPUs (AMD EPYC)."]}